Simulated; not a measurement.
{"formula": "Bi(HSeO3)(SeO3)", "space_group": "Cc", "property": "spin–orbit splittings at the band edges", "method": {"name": "r²SCAN with spin–orbit coupling", "program": "dft", "known_error": "In our tests on 11 semiconductors with no atom heavier than tellurium, r²SCAN's split-off energies were typically 5% under the measured ones (in Carrier and Wei, arXiv:cond-mat/0403409), while its gaps are usually too narrow, and its spin splittings have had only one test against measurement (Sakano et al., arXiv:1205.3005)."}, "notes": ["The bands, and so the gap, were made self-consistent with spin–orbit coupling, with no atom moved.", "Coordinates of k are in the reciprocal axes of the conventional cell.", "The remaining notes are on the crystal's structure and ground state.", "Without spin–orbit coupling, a wide gap in r²SCAN+rVV10 of an oxide of Bi is typically within about 10% of the measured edge of absorption.", "With spin–orbit coupling a gap in r²SCAN+rVV10 is usually too narrow, so it needn't be nearer the real one than the gap without."], "caution": "The crystal's structure or ground state is in some doubt; see the notes after the results.", "values": {"r²SCAN_gap_without_the_coupling_eV": 4.05, "r²SCAN_gap_with_the_coupling_eV": 3.29, "valence_top_at": "near k = (0.48, 0.52, 0.49)", "conduction_bottom_at": "near k = (0.05, 0.58, 0)", "valence_spin_splitting_meV": 2, "valence_spin_splitting_coefficient_α_eV_Å": "under 0.05"}, "structure": {"cell": {"a": 5.483, "b": 7.547, "c": 13.939, "beta": 89.24}, "sites": [["Bi", "4a", 0, 0.1936, 0], ["H", "4a", -0.0843, 0.1082, 0.7994], ["Se", "4a", 0.456, 0.0667, 0.1404], ["Se", "4a", 0.478, 0.3081, 0.822], ["O", "4a", 0.2599, 0.2468, 0.3576], ["O", "4a", 0.2215, 0.3257, 0.6235], ["O", "4a", 0.3267, 0.3543, 0.9256], ["O", "4a", 0.2435, 0.2313, 0.1299], ["O", "4a", 0.4093, -0.0261, 0.0276], ["O", "4a", 0.5592, 0.5278, 0.789]], "relaxed_in": "r²SCAN+rVV10", "starting_structure": "a calculated one from the Materials Project"}, "ground_state": {"method": "r²SCAN+rVV10", "program": "dft", "energy_above_hull_meV_per_atom": 27, "magnetic_order": "none"}, "notes_on_the_results": {"notes": ["Without the coupling, neither edge is a threefold level that lies clear of the other bands, so no split-off energy is given.", "Spins at the valence edge: the band's two branches lie 1.5 meV apart. The edge lies 0.030 Å⁻¹ from the zone-boundary point k = (0.5, 0.5, 0.5), where time reversal makes them meet, and under 1 meV higher than the band there. Near that point they have no splitting that is linear in k, or one with a coefficient under 0.05 eV Å.", "Spins at the conduction edge: none of the next 3 levels has a spin opposed to the edge's, so no splitting is given. The edge is a valley away from the k-points at which time reversal makes them meet, so it has no Rashba coefficient. Of such points the band comes nearest to the edge at the zone-boundary point k = (0, 1, 0), 324 meV higher, near which its branches part by 2αk, with α of 0.63 eV Å along [0 1 0], 0.15 roughly along [3 0 1], and next to nothing at right angles to both.", "The remaining notes are on the crystal's structure and ground state.", "The crystal's relaxation moved far from the starting structure."]}, "run_times": {"this_property": ["r²SCAN single point (20 atoms, 30 k-points): 12 s on 4 vCPUs (Intel Xeon).", "r²SCAN single point (20 atoms, 144 k-points): 11 s on 16 vCPUs (Intel Xeon).", "r²SCAN single point with band energies, 2 runs (20 atoms, 30 k-points): 17 s (bands at 45 k-points) and 68 s (bands at 79 k-points) on 16 vCPUs (Intel Xeon).", "r²SCAN single point with band energies (20 atoms, 30 k-points, bands at 15 k-points): 22 s on 4 vCPUs (Intel Xeon).", "r²SCAN+SOC single point with band energies (20 atoms, 30 k-points, with a search for the band edges): 16 min on 16 vCPUs (AMD EPYC).", "Together these used 4.7 vCPU-hours."]}}